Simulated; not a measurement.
{"formula": "C7H2NBr2Cl", "space_group": "P2_1/m", "property": "Bader charges", "method": {"name": "r²SCAN+rVV10, with Bader's analysis of the density", "program": "our DFT code", "known_error": "In our tests on over 100 crystals, our DFT code's and VASP's mean charges of an element differed by 0.01 e in the median, and by about 0.3 e at most, in perchlorates, where our DFT code's match a calculation with all the electrons."}, "notes": ["Sites are numbered by element in the order of the structure's list, and are given only where an element's atoms differ by 0.05 e or more.", "A Bader charge is not an oxidation state: in a salt it's usually smaller, and in an alloy it also counts how the atoms share the space.", "Our own script averages the atoms' charges, and gives any maximum of the density on a bond between two like atoms of a non-metal or metalloid to those atoms.", "The remaining notes are on the crystal's structure and ground state.", "In a crystal of molecules, the gap in r²SCAN+rVV10 was typically 35 to 45% narrower than by G₀W₀ in our tests."], "structure": {"cell": {"a": 4.717, "b": 10.022, "c": 8.5, "beta": 93.31}, "sites": [["C", "2e", 0.1129, 0.25, 0.3016], ["C", "2e", 0.3358, 0.25, 0.4206], ["C", "2e", 0.6726, 0.25, 0.0703], ["C", "4f", 0.0015, 0.1296, 0.24], ["C", "4f", 0.2186, 0.6286, 0.8749], ["H", "4f", 0.3016, 0.535, 0.921], ["N", "2e", 0.5181, 0.25, 0.5177], ["Br", "4f", 0.1633, 0.533, 0.3101], ["Cl", "2e", 0.3977, 0.25, 0.9274]], "relaxed_in": "r²SCAN+rVV10", "starting_structure": "a measured one from the Crystallography Open Database"}, "values": {"mean_charges_e": {"C": 0.17, "H": 0.1, "N": -1.26, "Br": 0.03, "Cl": -0.21}, "charges_of_unlike_sites_e": {"C1": 0.17, "C2": 0.95, "C3": 0.06, "C4": -0.06, "C5": 0.07}, "mean_basin_volumes_Å3": {"C": 9.8, "H": 5.9, "N": 21.6, "Br": 34.9, "Cl": 28.4}}, "ground_state": {"method": "r²SCAN+rVV10", "program": "our DFT code", "energy_above_hull_meV_per_atom": 309, "magnetic_order": "none"}, "run_times": {"this_property": ["Our DFT code, r²SCAN+rVV10 single point with Bader charges (26 atoms, 96 k-points): 13 s on 16 vCPUs (AMD EPYC)."]}}